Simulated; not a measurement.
{"formula": "Rb2MgV3F12", "space_group": "C2/m", "property": "plasma frequency and Fermi velocity", "method": {"name": "r²SCAN+U (U = 1 eV on V)", "program": "The DFT code and BoltzTraP2 26.3.1", "known_error": "In our tests on 28 metals, its plasma frequencies missed the measured ones by 13% in the median and were mostly too high, most of all in the magnets Fe and FeSn, at 1.7 and 2.6 times the measured."}, "notes": ["BoltzTraP2 interpolated the bands from 13015 irreducible k-points. The sums over the Fermi surface are at 300 K, without spin–orbit coupling. The plasma frequency is Drude's, unscreened. All electrons are taken to have one mean free path λ, which isn't calculated. Correlations that make electrons heavier are left out.", "These figures depend on the U, and this method can leave a real Mott insulator metallic.", "These are the figures of the magnetic order that is given, and can change much with that order.", "The remaining notes are on the crystal's structure and ground state.", "r²SCAN+U can choose the wrong magnetic order, or give one to a crystal that really has none.", "With a U, an order of the d orbitals can distort a crystal far more than it really does."], "caution": "Some of these results are doubtful; see the notes after them.", "structure": {"cell": {"a": 12.617, "b": 7.297, "c": 7.313, "beta": 124.45}, "sites": [["Rb", "4i", 0.3711, 0, 0.6368], ["Mg", "2a", 0, 0, 0], ["V", "2c", 0, 0, 0.5], ["V", "4e", 0.25, 0.25, 0], ["F", "4i", 0.064, 0, 0.3176], ["F", "4i", 0.3218, 0, 0.0793], ["F", "8j", 0.1244, 0.1933, 0.6738], ["F", "8j", 0.1255, 0.196, 0.0748]], "relaxed_in": "r²SCAN+U (U = 1 eV on V)", "starting_structure": "a calculated one from the Alexandria database"}, "values": {"plasma_frequency_eV": 0.61, "rms_fermi_velocity_1e5_m_per_s": 1.01, "resistivity_times_mean_free_path_1e-16_ohm_m2": 162, "lowest_plasma_frequency_eV": 0.03, "highest_plasma_frequency_eV": 1.06, "resistivity_times_mean_free_path_along_best_axis_1e-16_ohm_m2": 55.5, "resistivity_times_mean_free_path_along_worst_axis_1e-16_ohm_m2": null, "spin_polarisation_of_current_percent": 100}, "ground_state": {"method": "r²SCAN+U", "program": "dft", "energy_above_hull_meV_per_atom": 9, "magnetic_order": "ferromagnetic", "kind_of_order_is_decided_in_this_method": false}, "notes_on_the_results": {"notes": ["The plasma frequency is 1.06 eV along b, 0.10 along a and 0.03 normal to the ab plane, with a root mean square of 0.61.", "The resistivity times λ is 55.5 × 10⁻¹⁶ Ω m² along b, 2700 at 6° from a and 6700 at 6° from the normal to the ab plane, with a harmonic mean of 162. A product of over 999 isn't given as a value, since it is only rough, and the k-mesh's noise can make it far too low.", "The mean plasma frequency is 0.61 eV for the majority spin and 0.00 eV for the minority spin, which add in squares. In these sums the two spins have 0.22 and 0.00 states per eV and atom. With one relaxation time, the current's spin polarisation is 100%, in favour of the majority spin.", "These figures aren't quite converged: between the two densest k-meshes that were used, the lowest, the middle and the highest plasma frequency differ by 0.00, 0.00 and 0.04 eV, and their root mean square by 4%.", "A plasma frequency under 0.2 eV may be mostly the k-mesh's noise.", "Its free electrons move almost only along one direction. Such a metal often opens a gap by a Peierls distortion, which needs a larger cell or less symmetry than the relaxation allows.", "The remaining notes are on the crystal's structure and ground state.", "The crystal's structure is within 0.1 Å of space group R-3m.", "The crystal's relaxation began in space group R-3m with 18 atoms in the primitive cell, and didn't keep that symmetry.", "The magnetic order is undecided, since an order that lay near or below parallel spins in rougher runs has no final run on this structure.", "The ground state's Fermi level lies about 0.2 eV above a gap of about 0.5 eV, with 1 electron between them for every 18 atoms, and about 0.3 eV below a gap of about 1.2 eV, with 2 holes between them for every 18 atoms.", "The crystal comes out as a metal with its U, which suits insulators: a U favours moments, and an order of charges or orbitals that would open a gap can be missed."]}, "run_times": {"this_property": ["r²SCAN+U single point with band energies, 20 runs (18 atoms, 5×5×5 k-mesh, spin-polarised): from 33 s (bands at 86 k-points) to 3.0 min (bands at 1,627 k-points) on 16 vCPUs (Intel Xeon), summing to 37 min.", "BoltzTraP2, band interpolation and Boltzmann transport, 4 runs (18 atoms, 3 bands): from 3 s (86 irreducible k-points) to 11 s (1,550 irreducible k-points) on 4 vCPUs (AMD EPYC), summing to 21 s.", "BoltzTraP2, band interpolation and Boltzmann transport, 2 runs (18 atoms, 3 bands): 47 s (4,578 irreducible k-points) and 8.7 min (13,015 irreducible k-points) on 32 vCPUs (Intel Xeon).", "Together these used 15 vCPU-hours."]}}